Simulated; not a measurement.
{"formula": "Ti3B4", "space_group": "Immm", "property": "surface energy and work function", "of": {"face": "(0 1 1)", "termination": "half a plane of Ti, with Ti at 0.59 Å and B at 1.17 Å beneath it as cut"}, "method": {"name": "r²SCAN on a slab", "program": "dft", "known_error": "In our r²SCAN tests, work functions were 0.2 eV too low on average and up to 0.7 (37 faces of 16 crystals), and five elements' mean surface energies within 21% of measurement; compounds' are untested."}, "notes": ["The surface stress is rough: in our test on one face of a metal, it went from 0.8 to 1.9 N/m with the mesh and the thickness.", "The cut leaves half of one plane on each side, and a face that ends in a whole plane can have very different values.", "The cut breaks 56.1 Ti–B (2.32 to 2.43 Å) and 32.7 Ti–Ti (2.85 to 3.26 Å) bonds per nm², for the two new faces together.", "The slab is bare and stoichiometric. A learned potential (PET-OMat) chose its cut and starting positions, from which r²SCAN relaxed it. A reconstruction may have been missed, and no other thickness was tried."], "structure": {"cell": {"a": 3.032, "b": 3.258, "c": 13.72}, "sites": [["Ti", "2a", 0, 0, 0], ["Ti", "4j", 0.5, 0, 0.1852], ["B", "4i", 0, 0, 0.4356], ["B", "4j", 0.5, 0, 0.3682]], "relaxed_in": "r²SCAN", "starting_structure": "a calculated one from the Materials Project", "slab": {"atoms": 56, "thickness_A": 12.7, "surface_cell": {"a": 3.03, "b": 14.1, "gamma": 90.0}}}, "values": {"surface_energy_J_per_m2": 3.83, "work_function_eV": 3.5, "tensile_surface_stress_averaged_over_directions_N_per_m": 1.3, "outer_atoms_move_out_from_slab_middle_A": {"Ti": -0.17}}, "ground_state": {"method": "r²SCAN", "program": "dft", "energy_above_hull_meV_per_atom": 0, "magnetic_order": "none"}, "notes_on_the_results": {"notes": ["Another cut of this face gives 3.84 J/m², as the mean of its two sides."]}, "run_times": {"this_property": ["The learned potential PET-OMat, first guess at the structure, which DFT may not use (7 atoms): 14 s on 4 vCPUs (Intel Xeon).", "The learned potential PET-OMat, screening and relaxations of candidate slabs, 3 runs (at most 112 atoms): from 37 s (1 face) to 2.6 min (14 faces) on 16 vCPUs (AMD EPYC), summing to 3.9 min.", "r²SCAN relaxation in a fixed cell, 5 runs (cell with vacuum): from 29 s (14 atoms, 144 k-points, 5 steps) to 7.6 min (56 atoms, 30 k-points, 6 steps) on 16 vCPUs, summing to 18 min.", "r²SCAN single point, 10 runs: from 15 s (14 atoms, 306 k-points, cell with vacuum) to 3.9 min (56 atoms, 72 k-points, cell with vacuum) on 16 vCPUs, summing to 10 min.", "Together these used 8.6 vCPU-hours.", "These runs were for 5 cuts of its faces together."]}}